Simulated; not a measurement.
{"formula": "C11H12N2S", "space_group": "P-1", "property": "effective masses", "method": {"name": "r²SCAN+rVV10 without spin–orbit coupling or phonons, as the bare bands' conductivity masses, averaged over each edge's carriers at 300 K", "program": "The DFT code and BoltzTraP2 26.3.1"}, "notes": ["A carrier's mass is the harmonic mean over directions.", "The distance to the next band is the least at one k-point, among the states within 0.1 eV of the edge.", "Values are capped at 50 mₑ. A heavier mass is only rough, and the interpolation's noise can make it far too light.", "Coordinates of k are in the reciprocal axes of the conventional cell.", "The remaining notes are on the crystal's structure and ground state.", "In a crystal of molecules, the gap in r²SCAN+rVV10 was typically 35 to 45% narrower than by G₀W₀ in our tests."], "structure": {"cell": {"a": 6.514, "b": 8.262, "c": 9.303, "alpha": 89.72, "beta": 72.7, "gamma": 80.51}, "sites": [["C", "2i", 0.0418, 0.3295, 0.2924], ["C", "2i", 0.0685, 0.3515, 0.1394], ["C", "2i", 0.0828, 0.0631, 0.7958], ["C", "2i", 0.0756, 0.706, 0.4713], ["C", "2i", 0.1265, 0.9271, 0.2469], ["C", "2i", 0.2266, 0.3025, 0.3449], ["C", "2i", 0.2732, 0.2571, 0.6029], ["C", "2i", 0.2829, 0.0866, 0.667], ["C", "2i", 0.2793, 0.344, 0.0441], ["C", "2i", 0.4383, 0.2972, 0.2506], ["C", "2i", 0.4605, 0.3179, 0.0989], ["H", "2i", 0.057, 0.1532, 0.8882], ["H", "2i", 0.0714, 0.6265, 0.903], ["H", "2i", 0.1048, 1.0098, 0.3434], ["H", "2i", 0.1153, 0.9416, 0.8401], ["H", "2i", 0.2032, 0.3525, 0.6934], ["H", "2i", 0.2565, 0.9617, 0.1531], ["H", "2i", 0.3122, -0.0063, 0.5761], ["H", "2i", 0.3064, 0.3607, 0.9245], ["H", "2i", 0.4253, 0.0648, 0.7083], ["H", "2i", 0.3786, 0.6817, 0.9794], ["H", "2i", 0.4365, 0.2791, 0.5424], ["H", "2i", 0.4226, 0.7184, 0.7062], ["N", "2i", 0.1462, 0.2819, 0.4972], ["N", "2i", 0.1448, 0.6773, 0.5904], ["S", "2i", 0.2448, 0.723, 0.2898]], "relaxed_in": "r²SCAN+rVV10", "starting_structure": "a measured one from the Crystallography Open Database"}, "values": {"electron_mass_mₑ": 5.8, "electron_masses_by_direction_mₑ": {"at 20° from [01−1]": 2.7, "at 22° from the normal to the ac plane": 12, "at 6° from a": 16}, "electron_density_of_states_mass_mₑ": 7.4, "effective_density_of_conduction_states_at_300_K_per_cm3": 5.1e+20, "conduction_bottom_at": "near k = (0.28, 0.46, −0.06)", "distance_to_the_next_conduction_band_eV": 0.01, "hole_mass_mₑ": 5.5, "hole_masses_by_direction_mₑ": {"at 2° from [11−1]": 2.0, "at 11° from [1−1−1]": 38, "at 22° from [101]": "over 50"}, "hole_density_of_states_mass_mₑ": 12, "effective_density_of_valence_states_at_300_K_per_cm3": 1e+21, "valence_top_at": "zone-boundary point k = (0.5, 0, 0)", "distance_to_the_next_valence_band_eV": 0.01}, "ground_state": {"method": "r²SCAN+rVV10", "program": "dft", "energy_above_hull_meV_per_atom": 162, "magnetic_order": "none"}, "notes_on_the_results": {"notes": ["Holes, whose edge lies at the zone-boundary point k = (0.5, 0, 0): 1.99 mₑ at 2° from [11−1], 37.9 at 11° from [1−1−1] and 55 at 22° from [101], with a harmonic mean of 5.50. Their density-of-states mass, with all bands and valleys, is 12.0 mₑ. At the edge's own wavevector, the next band lies 0.18 eV lower. Among the states within 0.1 eV of the edge, that vertical distance falls to about 0.01 eV.", "The remaining notes are on the crystal's structure and ground state.", "Its volume ends 6% smaller than in the measured structure from which it began. The calculation leaves out thermal and zero-point expansion."], "on_the_method": {"known_error": "We have no test on crystals of molecules or on bands as narrow as its electrons' and holes', whose masses depend strongly on the functional, and whose real carriers often hop as small polarons."}}, "run_times": {"this_property": ["r²SCAN+rVV10 single point with band energies, 6 runs (52 atoms, 24 k-points): from 7 s (bands at 1 k-point) to 28 s (bands at 320 k-points) on 16 vCPUs (AMD EPYC), summing to 2.1 min.", "BoltzTraP2, band interpolation and Boltzmann transport (52 atoms, 6 bands, 583 irreducible k-points): 5 s on 4 vCPUs (AMD EPYC).", "Together these used 35 vCPU-minutes."]}}